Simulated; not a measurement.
{"formula": "Ag4ZnGa2", "space_group": "Immm", "property": "electric field gradients and quadrupole couplings", "method": {"name": "r²SCAN", "program": "dft", "known_error": "In our tests on 74 crystals, 83 quadrupole couplings of various elements lay typically 10% from the measured ones, and within 25% four times in five, though small ones can be far off."}, "notes": ["The gradients are for atoms at rest. Vzz is the tensor's principal value of largest size. A coupling is the size of eQVzz/h, for the isotope's tabulated quadrupole moment Q (Stone, IAEA, INDC(NDS)-0833, 2021). A site's number counts its element's sites in the structure's order."], "caution": "Some of these results are doubtful; see the notes after them.", "structure": {"cell": {"a": 2.87, "b": 4.766, "c": 17.269}, "sites": [["Ag", "4i", 0, 0, 0.1353], ["Ag", "4i", 0, 0, 0.4178], ["Zn", "2b", 0, 0.5, 0.5], ["Ga", "4j", 0.5, 0, 0.2765]], "relaxed_in": "r²SCAN", "starting_structure": "a calculated one from the Alexandria database"}, "values": {"sites": {"Ag1": {"Vzz_1e21_V_per_m2": -0.99, "asymmetry": 0.24}, "Ag2": {"Vzz_1e21_V_per_m2": -2.21, "asymmetry": 0.77}, "Zn": {"Vzz_1e21_V_per_m2": -5.66, "asymmetry": 0.88, "isotope": "67Zn", "quadrupole_coupling_size_MHz": 16.7, "highest_NQR_line_MHz": 4.51}, "Ga": {"Vzz_1e21_V_per_m2": -3.42, "asymmetry": 0.43, "Vzz_axis": "along c", "isotope": "69Ga", "quadrupole_coupling_size_MHz": 14.2, "highest_NQR_line_MHz": 7.3}}}, "ground_state": {"method": "r²SCAN", "program": "dft", "energy_above_hull_meV_per_atom": 53, "magnetic_order": "none"}, "notes_on_the_results": {"notes": ["By Löwdin's projections, Ga's p orbital along the axis of Vzz holds 0.92 electrons, and the two across it 0.68 each on average. These counts move charge from anions to cations, so they compare only between sites with like neighbours, and to about 0.03 electron. In our tests such counts followed large changes of a gradient, but not always those of about 10%.", "At Ag1, Ag2 and Zn, a coarser mesh of k-points may change the gradient by up to a quarter, or by 0.04 × 10²¹ V/m² where it is small.", "Where the asymmetry is near 1, Vzz's sign and axis say little."]}, "run_times": {"this_property": ["r²SCAN single point with electric field gradients, 2 runs (7 atoms): 13 s (1,568 k-points) and 27 s (3,840 k-points) on 16 vCPUs (AMD EPYC).", "r²SCAN single point (7 atoms, 784 k-points): 39 s on 4 vCPUs (AMD EPYC).", "Together these used 13 vCPU-minutes."]}}